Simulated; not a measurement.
{"formula": "Li4PN3", "space_group": "Cc", "property": "Bader charges", "method": {"name": "r²SCAN, with Bader's analysis of the density", "program": "our DFT code", "known_error": "In our tests on over 100 crystals, our DFT code's and VASP's mean charges of an element differed by 0.01 e in the median, and by about 0.3 e at most, in perchlorates, where our DFT code's match a calculation with all the electrons."}, "notes": ["A Bader charge is not an oxidation state: in a salt it's usually smaller, and in an alloy it also counts how the atoms share the space.", "Our own script averages the atoms' charges, and gives any maximum of the density on a bond between two like atoms of a non-metal or metalloid to those atoms.", "The remaining notes are on the crystal's structure and ground state.", "The gap in r²SCAN is typically 20 to 30% too narrow, by our tests."], "values": {"mean_charges_e": {"Li": 0.88, "P": 3.18, "N": -2.23}, "mean_basin_volumes_Å3": {"Li": 3.2, "P": 6.3, "N": 20.5}}, "structure": {"cell": {"a": 9.819, "b": 5.009, "c": 7.061, "beta": 111.47}, "sites": [["Li", "4a", 0, 0.1501, 0], ["Li", "4a", 0.075, 0.3484, 0.6811], ["Li", "4a", 0.2772, 0.3147, 0.0326], ["Li", "4a", 0.4092, 0.2463, 0.7819], ["P", "4a", 0.244, 0.1572, 0.3741], ["N", "4a", 0.091, 0.0138, 0.3145], ["N", "4a", 0.262, 0.4469, 0.297], ["N", "4a", 0.3884, 0.0113, 0.516]], "relaxed_in": "r²SCAN", "starting_structure": "a calculated one from the Alexandria database"}, "ground_state": {"method": "r²SCAN", "program": "our DFT code", "energy_above_hull_meV_per_atom": 46, "magnetic_order": "none"}, "run_times": {"this_property": ["Our DFT code, r²SCAN single point with Bader charges (16 atoms, 240 k-points): 12 s on 16 vCPUs (Intel Xeon)."]}}